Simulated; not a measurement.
{"formula": "MgPdAl", "space_group": "Pnma", "property": "electric field gradients and quadrupole couplings", "method": {"name": "r²SCAN", "program": "our DFT code", "known_error": "In our tests on 74 crystals, 83 quadrupole couplings of various elements lay typically 10% from the measured ones, and within 25% four times in five, though small ones can be far off."}, "notes": ["The gradients are for atoms at rest. Vzz is the tensor's principal value of largest size. A coupling is the size of eQVzz/h, for the isotope's tabulated quadrupole moment Q (Stone, IAEA, INDC(NDS)-0833, 2021).", "The gradient at Pd is what is left of large parts that cancel. In our repeats of gradients over 0.3 × 10²¹ V/m² that passed our other checks, our DFT code's and VASP's sizes differed by over a quarter at 3 of 36 sites of Pd and 12 of 55 of Pt."], "caution": "Some of these results are doubtful; see the notes after them.", "values": {"sites": {"Mg": {"Vzz_1e21_V_per_m2": 0.84, "asymmetry": 0.65, "isotope": "25Mg", "quadrupole_coupling_size_MHz": 4.02, "highest_NQR_line_MHz": 1.13}, "Pd": {"Vzz_1e21_V_per_m2": 4.65, "asymmetry": 0.01, "isotope": "105Pd", "quadrupole_coupling_size_MHz": 74.2, "highest_NQR_line_MHz": 22.3}, "Al": {"Vzz_1e21_V_per_m2": -1.44, "asymmetry": 0.95, "Vzz_axis": "at 41° to its shortest bond (to Pd)", "isotope": "27Al", "quadrupole_coupling_size_MHz": 5.09, "highest_NQR_line_MHz": 1.36}}}, "structure": {"cell": {"a": 6.012, "b": 4.152, "c": 7.99}, "sites": [["Mg", "4c", 0.0457, 0.25, 0.1683], ["Pd", "4c", 0.2614, 0.25, 0.8499], ["Al", "4c", 0.1486, 0.25, 0.5396]], "relaxed_in": "r²SCAN", "starting_structure": "a guess, made by putting other elements into a known structure and scaling its cell"}, "ground_state": {"method": "r²SCAN", "program": "our DFT code", "energy_above_hull_meV_per_atom": 24, "magnetic_order": "none"}, "notes_on_the_results": {"notes": ["By Löwdin's projections, Al's p orbital along the axis of Vzz holds 1.01 electrons, and the two across it 0.85 each on average. These counts move charge from anions to cations, so they compare only between sites with like neighbours, and to about 0.03 electron. In our tests an imbalance of under 0.2 electron followed the gradient poorly.", "At Mg and Pd, a coarser mesh of k-points may change the gradient by up to a quarter, or by 0.04 × 10²¹ V/m² where it is small.", "Where the asymmetry is near 1, Vzz's sign and axis say little."]}, "run_times": {"this_property": ["Our DFT code, r²SCAN single point with electric field gradients (12 atoms, 924 k-points): 11 s on 16 vCPUs (AMD EPYC).", "Our DFT code, r²SCAN single point with electric field gradients (12 atoms, 432 k-points): 26 s on 4 vCPUs (Intel Xeon).", "Our DFT code, r²SCAN single point (12 atoms, 432 k-points): 40 s on 4 vCPUs (Intel Xeon).", "Together these used 7.3 vCPU-minutes."]}}